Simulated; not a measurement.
{"formula": "Rb2PdCl6", "space_group": "Fm-3m", "property": "surface energy and band edges", "of": {"face": "(1 1 1)", "termination": "RbCl3, with Pd at 1.36 Å beneath it as cut"}, "method": {"name": "r²SCAN+rVV10 on a slab, with HSE06 for the band edges that are marked so", "program": "dft", "known_error": "In our tests on ten faces, ionisation energies were on average 0.4 eV off in HSE06 and 0.8 in r²SCAN, and up to 1.1 and 1.7 too low (MgO), and seven faces' affinities 0.3 and 0.4 eV off on average, and up to 0.9 and 1.2; the surface energy is untested."}, "notes": ["The cut breaks 14.5 Rb–Cl (3.46 Å) bonds per nm², for the two new faces together.", "The slab is bare and stoichiometric. A learned potential (PET-OMat) chose its cut and starting positions, from which r²SCAN+rVV10 relaxed it, with its middle held. A reconstruction may have been missed.", "The remaining notes are on the crystal's structure and ground state.", "In our tests on compounds of Rh, Ir, Pd, Pt or Au with oxygen or a halogen, the gap in r²SCAN+rVV10 was typically 30 to 50% narrower than HSE06's, which may itself be too wide."], "structure": {"cell": {"a": 9.789}, "sites": [["Rb", "8c", 0.25, 0.25, 0.25], ["Pd", "4a", 0, 0, 0], ["Cl", "24e", 0.238, 0, 0]], "relaxed_in": "r²SCAN+rVV10", "starting_structure": "a calculated one from the Materials Project", "slab": {"atoms": 36, "thickness_A": 22.6, "surface_cell": {"a": 6.92, "b": 6.92, "gamma": 120.0}}}, "values": {"surface_energy_J_per_m2": 0.19, "ionisation_energy_eV": 6.97, "electron_affinity_eV": 5.65, "ionisation_energy_hse06_eV": 7.58, "electron_affinity_hse06_eV": 5.31, "gap_at_face_eV": 1.32, "tensile_surface_stress_averaged_over_directions_N_per_m": 0.1, "outer_atoms_move_out_from_slab_middle_A": {"Cl": 0.01, "Rb": -0.13}}, "ground_state": {"method": "r²SCAN+rVV10", "program": "dft", "energy_above_hull_meV_per_atom": 0, "magnetic_order": "none"}, "run_times": {"this_property": ["The learned potential PET-OMat, first guess at the structure, which DFT may not use (9 atoms): 9 s on 4 vCPUs (Intel Xeon).", "The learned potential PET-OMat, screening and relaxations of candidate slabs, 3 runs (at most 128 atoms): from 29 s (1 face) to 4.0 min (8 faces) on 16 vCPUs (AMD EPYC), summing to 5.3 min.", "r²SCAN+rVV10 relaxation in a fixed cell, 6 runs (cell with vacuum): from 7 s (36 atoms, 9 k-points, 2 steps) to 38 s (45 atoms, 9 k-points, 4 steps) on 16 vCPUs, summing to 2.3 min.", "r²SCAN+rVV10 single point, 8 runs: from 8 s (9 atoms, 45 k-points) to 36 s (27 atoms, 9 k-points, cell with vacuum) on 4 vCPUs (Intel Xeon), summing to 3.1 min.", "r²SCAN+rVV10 single point, 4 runs (cell with vacuum): from 18 s (45 atoms, 9 k-points) to 62 s (72 atoms, 9 k-points) on 16 vCPUs, summing to 2.1 min.", "r²SCAN+rVV10 single point with band energies, 3 runs (9 k-points, cell with vacuum): from 14 s (36 atoms, bands at 7 k-points) to 92 s (72 atoms, bands at 15 k-points) on 16 vCPUs (Intel Xeon), summing to 2.7 min.", "r²SCAN+rVV10 single point with band energies, 2 runs (9 atoms, bands at 1 k-point): 6 s (3×3×3 k-mesh) and 7 s (4×4×4 k-mesh) on 4 vCPUs (Intel Xeon).", "HSE06 single point (9 atoms, 4×4×4 k-mesh): 11 s on 16 vCPUs (AMD EPYC).", "HSE06 single point, 3 runs (cell with vacuum): from 31 s (27 atoms, 4 k-points) to 69 s (45 atoms, 2 k-points) on 16 vCPUs (Intel Xeon), summing to 2.4 min.", "Together these used 4.3 vCPU-hours.", "These runs were for 3 cuts of its faces together."]}}